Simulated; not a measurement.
{"title": "ClF₃ breaking its Cl–F bond, on bare NiO(100)", "sort": "an etchant's dissociation", "process": "chemical etching, by neutral molecules or atoms in a vacuum, with no ions, light or solvent", "equation": "the surface + ClF₃(g) → ClF₂ (on 2 Ni) + F (on 1 Ni)", "notation": "A star marks an atom that is bound to the rest of the solid, a dot a dangling bond, and (g) one molecule or atom in the gas.", "surface": "bare NiO(100).", "molecules": ["ClF₃, chlorine trifluoride"], "series": [{"series": "A molecule breaks one of its bonds on a bare surface (the surface: bare NiO(100))", "what_changes": "the etchant", "here": "ClF₃"}, {"series": "A molecule breaks one of its bonds on a bare surface (the etchant: ClF₃)", "what_changes": "the surface and its site", "here": "bare NiO(100)"}], "method": {"slab": "The slab was cut from the bulk crystal, with 3 planes, of which the lowest is held. Its (111) planes of Ni have opposed moments, and the lattice is cubic, at that state's relaxed volume. Its back is bare and relaxed. For this record DFT relaxed all but the 32 held atoms of the slab's 96 (Ni₄₈O₄₈), in a periodic cell of 11.74 by 11.74 Å at 90° (1.38 nm²) that is 22.5 Å high.", "dft": "Plane-wave PAW DFT, with a cutoff of 570 eV (around which the plane waves fade out), the Γ point alone, Gaussian smearing of 0.01 eV and a dipole correction. Each gas is one molecule in a box, at the same cutoff. Structures were converged on r²SCAN+rVV10's own forces, to 0.03 eV/Å unless a doubt says otherwise, by our optimiser, in which a learned potential only chooses the next point. Each energy is then a single point with a search for lower electronic states, magnetic ones included. The values in HSE06-D3(BJ), rev-vdW-DF2 and RPBE are such single points on r²SCAN+rVV10's structures, and not those methods' own minima or saddles. RPBE has no dispersion term, so can put a state that dispersion binds, as it does a large adsorbed molecule, far too high.", "search": "Paths were searched with the potential PET-MAD (PET-MAD-S 1.6, learned from r²SCAN without spin), with D3(BJ) added. From 2 choices of reacting atoms it relaxed 128 poses with the bonds half made, tried to climb from 1 of them to saddles, and drove the bonds from 16 other starts, and found 16 paths, repeats included. One of the lowest paths was then tried in DFT. A lower path, or another reaction altogether, may exist. Any barrier between the gas and the path's start wasn't searched for in DFT. Beside those counts, a second search from 21 new starts, with another learned potential, offered DFT two further paths. The lowest product was sought from poses of the whole gas, and then by 648 relaxations in another learned potential, with the fragments set down at random sites or as in like cases' products. DFT relaxed 4 of the forms that those searches gave. The times that are listed leave out those searches' runs on the potentials.", "zero_point_terms": "They are harmonic, from the vibrations of 14 atoms at and around the reacting bonds, with all the others held.", "warnings": "The optimiser's points go through the program's interface for dynamics, which can warn of a trajectory's energy whenever the search jumps to an unrelated structure. A real change of electronic state at a given structure shows against its single point, and is then listed as a doubt."}, "known_errors": ["This sort of step hasn't been checked against measurements. Where 17 saddles from the same search were set against experiments, mostly for small molecules on silicon and metals, r²SCAN+rVV10's energy from the gas was off by 0.38 eV on average (70% of their mean size), and too low in 16.", "In a random 44 steps with a whole barrier, a harder search from another seed moved that by a mean 0.04 eV (3%), and lowered no highest saddle by over 0.05 eV, but in two it found only a barrier 0.3 or 0.5 eV (5 or 48%) higher. Of eight with a partial or stray path, it lowered one by 1.05 eV (75% of those barriers' mean). Of 11 with no barrier, it gave a saddle in one. ", "Energies are electronic ones, extrapolated to no smearing, with no zero-point, thermal or entropy terms and no spin–orbit coupling. They hold for this slab and coverage, and the slab's size wasn't varied for this case."], "doubts": ["No Hubbard U is applied to Ni.", "Some of these results are doubtful; see the notes after them."], "reacting_bonds": {"mechanism_searched": "One Cl–F bond parts. The halves were drawn towards open atoms of the surface, but are free to end anywhere, or to part further.", "site_and_mechanism": "with F drawn to Ni and Cl to O", "bonds_to_break": ["F99–Cl97"], "pairs_that_the_search_drew_together": ["Ni65–F99", "O81–Cl97"]}, "outcome": "No barrier was found along this path. DFT followed it downhill to the reacted state. It starts 0.16 eV below the reactants apart, with the gas's nearest atom 3.7 Å from one of the surface's. The lowest product found with no other bond of the gas parted is ClF₂ (on 2 Ni) + F (on 2 Ni).", "values": [{"quantity": "barrier from the path's start to its end", "definition": "No saddle was found, in r²SCAN+rVV10. The other methods didn't test that.", "eV": {"r²SCAN+rVV10": 0.0}}, {"quantity": "reaction energy", "definition": "The energy of the path's end less that of the reactants apart. It's negative where the step releases energy. The product is the minimum in which this path ends, and may not be the lowest.", "eV": {"r²SCAN+rVV10": -3.61, "HSE06-D3(BJ)": -1.71, "rev-vdW-DF2": -4.09, "RPBE": -2.98}, "agreement": "The slab's 3 methods with dispersion agree on the sign, and span 2.38 eV, or 66% of r²SCAN+rVV10's value. RPBE, without dispersion, has the same sign as r²SCAN+rVV10.", "zero_point_term_to_add_eV": {"r²SCAN+rVV10": 0.0}}, {"quantity": "reaction energy to the lowest product found", "definition": "The energy of the same bond's splitting, to the lowest product of a separate search over sites and conformers, which a learned potential proposed and DFT relaxed. No path to that product was calculated. This case's series take this value. In it Cl97 is bonded to F98, F100 and Ni66; F99 is bonded to Ni77 and Ni65.", "eV": {"r²SCAN+rVV10": -3.73, "HSE06-D3(BJ)": -2.15, "rev-vdW-DF2": -4.24, "RPBE": -3.18}, "agreement": "The slab's 3 methods with dispersion agree on the sign, and span 2.09 eV, or 56% of r²SCAN+rVV10's value. RPBE, without dispersion, has the same sign as r²SCAN+rVV10."}], "notes": ["HSE06-D3(BJ)'s values are less sure, since the program warned of the surface before the step and the path's end (dispersion reference change).", "D3's coefficients for Ni switch near these structures, by a step of about 0.07 eV for each such atom, so HSE06-D3(BJ)'s values, and any that build on them, are less sure."], "states": {"about": "All of these are r²SCAN+rVV10's, unless a key names another method. An atom's number is its place in the cell, and a bonded neighbour is any atom within about 1.3 times the sum of the covalent radii, which at a saddle can be a mere contact. Energies count from the surface before the step, with any arriving gas far away. Atoms' moments are Hirshfeld's. A slab's gap and edges are those of the whole thin slab at its k-points, surface states and underside included, so they aren't the material's own. Where a molecule has no bound empty level, its LUMO is a state of its box. The dipole is the whole cell's, and is positive where its positive end is on top.", "in_order": [{"state": "the surface before the step", "is": "a minimum", "bonded_neighbours_Å": {"Ni65": "O49 2.04, O93 2.07, O96 2.07, O84 2.08, O81 2.08", "O81": "Ni33 2.06, Ni73 2.07, Ni74 2.07, Ni66 2.08, Ni65 2.08"}, "bader_charges_e": {"Ni65": 1.25, "O81": -1.25}, "moments_muB": {"cell": 0.0, "Ni1": 1.6, "Ni2": 1.6, "Ni3": 1.6, "Ni4": 1.6}, "gap_eV": {"r²SCAN+rVV10": 1.88, "HSE06-D3(BJ)": 3.6}, "band_edges_from_the_vacuum_eV": {"r²SCAN+rVV10": {"highest_filled": -4.78, "lowest_empty": -2.9}, "HSE06-D3(BJ)": {"highest_filled": -5.6, "lowest_empty": -2.0}}, "dipole_e_Å": 0.0}, {"state": "the arriving gas", "is": "a molecule of ClF₃", "lengths_Å": {"F99–Cl97": 1.61}, "bonded_neighbours_Å": {"Cl97": "F99 1.61, F98 1.71, F100 1.71", "F99": "Cl97 1.61"}, "bader_charges_e": {"Cl97": 1.31, "F99": -0.37}, "homo_lumo_gap_eV": {"r²SCAN+rVV10": 3.45, "HSE06-D3(BJ)": 5.12}}, {"state": "the path's start", "is": "no minimum, but the point from which DFT's free relaxation began, as the potential's search placed it", "energy_eV": -0.16, "lengths_Å": {"F99–Cl97": 1.69, "Ni65–F99": 3.72, "O81–Cl97": 4.41}}, {"state": "the path's end", "is": "a minimum", "energy_eV": -3.61, "lengths_Å": {"F99–Cl97": 2.97, "Ni65–F99": 1.8, "O81–Cl97": 2.65}, "bonded_neighbours_Å": {"Ni65": "F99 1.80, O93 2.06, O96 2.09, O84 2.14, O81 2.18", "O81": "Ni33 1.84, Ni74 2.08, Ni73 2.10, Ni66 2.10, Ni65 2.18", "Cl97": "F100 1.89, F98 1.90", "F99": "Ni65 1.80"}, "bader_charges_e": {"Ni65": 1.42, "O81": -1.09, "Cl97": 0.35, "F99": -0.68, "sum over the atoms from the gas": -1.43}, "moments_muB": {"cell": 0.0, "Ni65": -1.75, "Ni73": 1.62, "Ni1": 1.61, "Ni68": -1.61}, "gap_eV": {"r²SCAN+rVV10": 0.15, "HSE06-D3(BJ)": 1.15}, "dipole_e_Å": -1.03, "other_bonds_since_the_reactants": "Ni66–F98 and Ni73–F100 formed"}]}, "structures": {"about": "Positions in Å of the reacting groups and the atoms that hold them, with the vacuum along +z. The minima and saddles are r²SCAN+rVV10's. The slab is periodic in its plane, so two bonded atoms may be printed a cell apart.", "the path's start": "Ni33 13.20 13.20 8.06; O49 11.73 11.73 8.06; Ni65 11.71 11.73 10.11; Ni66 11.71 14.67 10.11; Ni73 14.65 11.73 10.11; Ni74 14.65 14.67 10.11; O81 13.19 13.20 10.12; O84 13.19 10.27 10.11; O93 10.25 13.20 10.11; O96 10.25 10.27 10.11; Cl97 13.01 13.18 14.52; F98 11.79 14.37 14.19; F99 11.99 12.03 13.81; F100 14.15 11.92 14.79", "the path's end": "Ni33 13.19 13.19 8.00; O49 11.76 11.77 8.04; Ni65 11.66 11.71 10.31; Ni66 11.75 14.69 10.21; Ni73 14.67 11.76 10.22; Ni74 14.64 14.65 10.15; O81 13.18 13.19 9.84; O84 13.20 10.25 10.04; O93 10.26 13.20 10.04; O96 10.21 10.23 10.04; Cl97 13.61 13.64 12.41; F98 12.18 14.86 12.22; F99 11.58 11.50 12.10; F100 14.83 12.21 12.23"}, "notes_on_the_results": {"doubts": ["The program warned of the lowest product in HSE06-D3(BJ) (dispersion reference change)."]}, "run_times": ["search for the step's paths with the learned potential PET-MAD and D3(BJ) (100 atoms): 507 s on 16 vCPUs (AMD EPYC).", "starts for a second search with the learned potential PET-MAD and D3(BJ) (100 atoms): 200 s on 8 vCPUs (Intel Xeon).", "searches for saddles and their ends with a learned potential, and not DFT (100 atoms): 193 s on one shared H100.", "single points on a second search's paths with the learned potential PET-MAD and D3(BJ) (100 atoms): 95 s on 4 vCPUs (Intel Xeon).", "r²SCAN+rVV10 relaxation, with the learned potential PET-MAD choosing the steps, 6 runs (96 to 100 atoms): 204 to 697 s each on 16 vCPUs (AMD EPYC, AMD EPYC 9755).", "r²SCAN+rVV10 single point, with a search for lower electronic states, 8 runs (96 to 100 atoms): 357 to 1,168 s each on 16 vCPUs (AMD EPYC, AMD EPYC 9755, Intel Xeon, Intel Xeon 6975P-C).", "r²SCAN+rVV10 relaxation of a molecule in the DFT code, with the learned potential PET-MAD choosing the steps (4 atoms): 16 s on 8 vCPUs (AMD EPYC).", "r²SCAN+rVV10 single point of a molecule in the DFT code, with a search for lower electronic states (4 atoms): 16 s on 8 vCPUs (AMD EPYC).", "r²SCAN+rVV10 search for saddles and their ends in the DFT code, with the learned potential PET-MAD choosing the steps (100 atoms): 2,519 s on 16 vCPUs (Intel Xeon).", "rev-vdW-DF2 single point, with a search for lower electronic states, 3 runs (96 to 100 atoms): 256 to 884 s each on 16 vCPUs (AMD EPYC, Intel Xeon, Intel Xeon 6975P-C).", "RPBE single point, with a search for lower electronic states, 3 runs (96 to 100 atoms): 325 to 367 s each on 16 vCPUs (AMD EPYC, Intel Xeon, Intel Xeon 6975P-C).", "HSE06-D3(BJ) single point, with a search for lower electronic states, 3 runs (96 to 100 atoms): 20 to 59 s each on one H100.", "rev-vdW-DF2 single point of a molecule in the DFT code, with a search for lower electronic states (4 atoms): 15 s on 8 vCPUs (AMD EPYC).", "RPBE single point of a molecule in the DFT code, with a search for lower electronic states (4 atoms): 6 s on 8 vCPUs (AMD EPYC).", "HSE06-D3(BJ) single point of a molecule in the DFT code, with a search for lower electronic states (4 atoms): 34 s on 8 vCPUs (Intel Xeon).", "r²SCAN+rVV10 force constants by finite differences in the DFT code, 2 runs (96 to 100 atoms): 1,693 to 2,099 s each on 16 vCPUs (AMD EPYC, Intel Xeon).", "r²SCAN+rVV10 force constants by finite differences in the DFT code (4 atoms): 137 s on 8 vCPUs (Intel Xeon)."]}